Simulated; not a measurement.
{"material": "amorphous SiO₂/largely crystalline HfO₂ with an oxide layer of 50% La and 50% Ra", "family": "dipole layers between amorphous silica and largely crystalline hafnia", "design": {"dopant": "La", "codopant": "Ra", "share": 50}, "added_cations_1e14_per_cm2": {"La": 3.63, "Ra": 3.63}, "method": "Learned potentials made this structure. NEP89 quenched the two films, and PET-MAD relaxed them, and then, with every mass set to 25 u, melted the middle of the stack at 5000 K, held it at 3200 K for 4.5 ps, cooled it to 1400 K in 9 ps and then to 100 K, and relaxed it. r²SCAN at 500 eV (PAW, Γ point, dipole correction) then relaxed it for up to 12 steps, towards 0.12 eV/Å. Atoms tagged 0 stayed where the potentials put them, and those tagged 2 moved as one body. The undoped stacks' and crystalline oxides' values were calculated beforehand in the DFT code, with the same PAW files. A threshold shift is the vacuum step of a blank, which is the same stack with a layer of HfO₂, less this stack's.", "check_against_measurements": "This method missed its check: for six elements, differences between mean shifts were 0.32 V off, where 0.25 was allowed and predicting no change gives 0.44. That supports a large change's direction, and not its size. The other quantities are unchecked. No measured shift was compared for Ra.", "limits": "There is no silicon channel, gate metal or fixed charge, and the layer was put at the interface by hand. The potentials have no explicit long-range electrostatics. PET-MAD's energies favour large dipoles more than r²SCAN's do, so it probably exaggerates differences between layers. The slab's free faces can set its gap. The melt's height is fixed by an assumed volume for each oxide, which the added thickness mostly repeats.", "note": "This is one small glass. Its step scatters from glass to glass by 0.6 to 1.2 V, depending on the layer, so only the mean of many is a prediction. A state's shares are as the DFT code divides it among the atoms, and another division would give other shares.", "zero_of_the_shifts": "The blank only adds HfO₂ to HfO₂, which should shift nothing, yet its vacuum step lies 0.26 ± 0.05 V from that of the stack with no layer, for an unknown cause. So the zero of these shifts is unsure by about that much, and those from the blank were mostly more negative than the measured ones.", "threshold_shift_of_all_cells_V": {"mean": -1.103, "standard_error": 0.084, "cells": 127, "mean_from_the_stack_with_no_layer": -0.842}, "r2SCAN": {"vacuum_step_hafnia_less_silica_eV": -0.339, "slab_gap_eV": 3.534, "highest_filled_state_shares": {"O": 0.94, "Si": 0.0, "Hf": 0.05, "Ra": 0.01, "La": 0.0}, "lowest_empty_state_shares": {"O": 0.51, "Si": 0.02, "Hf": 0.07, "Ra": 0.14, "La": 0.26}, "threshold_shift_V": -1.66, "largest_force_left_eV_per_angstrom": 0.097, "dopants": {"La": {"effective_coordination_number": 4.95, "oxygen_bond_angstrom": 2.395, "share_of_its_oxygens_on_Si": 0.59, "share_of_its_oxygens_on_Hf": 0.53}, "Ra": {"effective_coordination_number": 6.32, "oxygen_bond_angstrom": 2.775, "share_of_its_oxygens_on_Si": 0.12, "share_of_its_oxygens_on_Hf": 1.0}}, "Si_O_Si_bridges": 42, "oxygens_on_one_Si": 12, "O_O_bonds": 0}, "HSE06_on_that_structure": {"vacuum_step_hafnia_less_silica_eV": -0.412, "slab_gap_eV": 4.515}, "structure_from_the_learned_potentials": {"cell_angstrom": [10.5, 10.5, 30.0], "elements": "O O O O Si O O Si O O O Si O O Si O O Si O O O O O O O O O O Si O Si O Si O O Si O Si O O O O Si O Si O O Si O O Si Si Si O O Si O O O O O Si Si O Si Si O Si Si Si O O O O O O O O O O O Hf Hf O Hf Hf O O O O O O O O O O O O O Hf O Hf O Hf O O O Hf O O O O Hf O O O O O Hf O Hf O Hf Hf Hf Hf Hf Hf Hf Hf O O O Hf Hf O O Hf O O O Hf O Hf O O Ra La O Ra O O O O O La Ra O O La Ra La", "tags": "101111010100111100110011010010011000100010010101010101110000000101001001112111112221212111222121222222121211122211112212112111112122122222221112111111111111111111", "positions_angstrom": [[8.869, 1.159, 11.0], [8.316, 8.392, 5.638], [4.753, 3.887, 11.981], [0.031, 0.672, 13.483], [0.1, 2.338, 13.694], [2.4, 5.852, 14.681], [6.318, 6.711, 5.459], [5.051, 5.396, 11.362], [1.421, 1.264, 5.713], [3.958, 9.623, 10.375], [6.534, 1.057, 6.138], [5.37, 5.598, 6.151], [4.195, 1.561, 13.061], [4.199, 5.374, 9.974], [7.448, 0.716, 11.708], [0.427, 10.368, 15.87], [9.181, 1.003, 5.78], [1.27, 0.757, 9.01], [4.595, 1.683, 10.402], [6.598, 5.666, 10.949], [0.269, 9.429, 5.914], [5.67, 9.144, 5.946], [0.639, 8.622, 13.769], [3.145, 7.563, 8.983], [2.613, 5.385, 7.754], [8.253, 7.33, 12.465], [7.86, 4.992, 8.316], [8.038, 2.604, 7.496], [8.0, 5.888, 11.751], [3.978, 0.631, 5.914], [2.709, 4.539, 6.37], [9.164, 5.94, 10.512], [2.668, 8.678, 10.051], [3.137, 3.019, 6.667], [5.168, 0.045, 8.212], [8.206, 8.943, 8.538], [1.421, 9.729, 9.643], [0.126, 0.5, 6.297], [1.202, 4.577, 5.778], [2.591, 0.856, 8.083], [0.863, 1.736, 10.216], [9.595, 8.329, 7.96], [6.825, 8.054, 6.221], [4.655, 6.459, 12.497], [2.78, 1.459, 6.582], [6.618, 2.076, 12.12], [8.992, 4.563, 5.976], [4.084, 0.316, 14.114], [10.44, 6.802, 5.986], [10.35, 2.983, 12.245], [10.389, 5.257, 6.458], [0.923, 10.079, 14.344], [3.793, 6.082, 8.595], [7.852, 10.412, 13.066], [9.411, 3.493, 9.851], [5.019, 2.3, 11.857], [3.939, 5.173, 5.482], [8.042, 10.459, 7.973], [7.034, 8.044, 7.85], [0.086, 0.824, 7.909], [4.993, 6.322, 7.552], [9.786, 8.22, 6.344], [7.77, 4.099, 6.966], [8.412, 8.89, 10.107], [9.235, 4.966, 9.185], [5.049, 0.197, 9.832], [6.305, 4.276, 6.308], [5.329, 0.082, 6.588], [9.961, 2.352, 10.803], [7.97, 1.132, 6.861], [10.423, 5.112, 8.093], [2.012, 7.999, 11.361], [8.011, 4.808, 12.939], [4.342, 7.035, 20.87], [5.796, 7.109, 24.486], [4.568, 8.735, 18.597], [2.163, 0.984, 19.79], [10.271, 2.142, 18.709], [7.244, 2.088, 19.795], [4.87, 9.481, 13.688], [8.559, 1.858, 22.724], [1.839, 8.855, 24.113], [4.425, 0.106, 23.013], [9.866, 9.517, 18.495], [9.672, 3.608, 23.013], [5.628, 7.321, 17.321], [5.837, 5.353, 22.53], [4.86, 3.86, 14.967], [4.647, 10.498, 20.88], [5.006, 1.434, 18.294], [8.238, 7.104, 24.539], [2.986, 0.106, 24.537], [3.31, 5.356, 22.725], [4.035, 7.422, 16.08], [0.545, 7.108, 24.485], [2.021, 3.861, 20.014], [5.796, 3.605, 24.488], [0.588, 8.854, 22.528], [2.986, 3.605, 24.541], [1.838, 5.355, 24.113], [8.237, 0.105, 24.537], [7.091, 8.855, 24.114], [6.728, 7.252, 19.279], [1.839, 1.854, 24.113], [2.103, 6.405, 18.946], [0.587, 5.356, 22.526], [7.304, 9.778, 19.783], [5.351, 1.768, 20.224], [1.079, 7.458, 16.665], [3.309, 1.857, 22.724], [8.561, 8.855, 22.724], [8.558, 5.357, 22.723], [8.556, 8.181, 19.45], [6.24, 9.095, 16.467], [8.094, 0.674, 17.139], [2.421, 4.23, 16.715], [8.237, 3.607, 24.54], [5.837, 1.848, 22.531], [3.479, 5.31, 19.96], [0.586, 1.847, 22.529], [2.672, 6.282, 16.91], [4.457, 5.71, 18.218], [7.089, 1.854, 24.115], [5.985, 0.518, 16.804], [2.96, 4.021, 14.825], [5.527, 8.716, 20.26], [8.773, 0.874, 19.177], [9.978, 8.563, 16.7], [4.424, 3.607, 23.017], [0.806, 2.213, 20.507], [2.986, 7.105, 24.538], [5.837, 8.854, 22.53], [9.728, 3.586, 20.932], [9.675, 0.107, 23.012], [7.089, 5.356, 24.115], [3.309, 8.856, 22.723], [0.546, 3.608, 24.482], [4.424, 7.108, 23.014], [5.797, 0.107, 24.486], [0.545, 0.106, 24.485], [8.94, 7.21, 17.751], [8.55, 0.642, 15.055], [6.662, 6.354, 15.832], [9.675, 7.106, 23.011], [9.362, 2.524, 14.73], [4.698, 3.642, 20.697], [2.242, 1.556, 17.36], [10.039, 8.565, 11.52], [2.501, 10.332, 14.097], [10.429, 5.096, 18.911], [6.786, 1.498, 15.178], [8.693, 9.095, 15.235], [6.44, 10.462, 10.66], [9.474, 7.08, 20.743], [4.292, 0.755, 15.654], [3.04, 7.745, 13.525], [1.827, 9.001, 20.169], [9.873, 0.42, 20.805], [1.533, 2.704, 14.282], [6.795, 8.111, 14.193], [7.271, 4.765, 20.435], [7.016, 4.079, 14.803]]}, "structure_after_r2SCAN": {"cell_angstrom": [10.5, 10.5, 30.0], "elements": "O O O O Si O O Si O O O Si O O Si O O Si O O O O O O O O O O Si O Si O Si O O Si O Si O O O O Si O Si O O Si O O Si Si Si O O Si O O O O O Si Si O Si Si O Si Si Si O O O O O O O O O O O Hf Hf O Hf Hf O O O O O O O O O O O O O Hf O Hf O Hf O O O Hf O O O O Hf O O O O O Hf O Hf O Hf Hf Hf Hf Hf Hf Hf Hf O O O Hf Hf O O Hf O O O Hf O Hf O O Ra La O Ra O O O O O La Ra O O La Ra La", "tags": "101111010100111100110011010010011000100010010101010101110000000101001001112111112221212111222121222222121211122211112212112111112122122222221112111111111111111111", "positions_angstrom": [[8.881, 1.14, 10.879], [8.316, 8.392, 5.638], [4.818, 3.875, 11.919], [0.093, 0.577, 13.236], [0.134, 2.23, 13.576], [2.498, 5.685, 14.405], [6.318, 6.711, 5.459], [5.146, 5.383, 11.319], [1.421, 1.264, 5.713], [3.92, 9.636, 10.351], [6.534, 1.057, 6.138], [5.37, 5.598, 6.151], [4.22, 1.536, 12.958], [4.229, 5.394, 9.968], [7.48, 0.657, 11.603], [0.451, 10.354, 15.666], [9.181, 1.003, 5.78], [1.27, 0.757, 9.01], [4.613, 1.699, 10.333], [6.689, 5.579, 10.861], [0.269, 9.429, 5.914], [5.67, 9.144, 5.946], [0.68, 8.542, 13.704], [3.15, 7.574, 8.935], [2.613, 5.385, 7.754], [8.307, 7.243, 12.412], [7.86, 4.992, 8.316], [8.038, 2.604, 7.496], [8.07, 5.806, 11.706], [3.978, 0.631, 5.914], [2.709, 4.539, 6.37], [9.239, 5.933, 10.488], [2.651, 8.669, 10.018], [3.137, 3.019, 6.667], [5.168, 0.045, 8.212], [8.206, 8.943, 8.538], [1.405, 9.726, 9.621], [0.126, 0.5, 6.297], [1.202, 4.577, 5.778], [2.591, 0.856, 8.083], [0.889, 1.772, 10.18], [9.595, 8.329, 7.96], [6.825, 8.054, 6.221], [4.836, 6.473, 12.446], [2.78, 1.459, 6.582], [6.663, 2.024, 12.039], [8.992, 4.563, 5.976], [4.131, 0.224, 13.935], [10.44, 6.802, 5.986], [10.361, 2.976, 12.181], [10.389, 5.257, 6.458], [0.98, 10.041, 14.169], [3.793, 6.082, 8.595], [7.92, 10.298, 12.896], [9.39, 3.482, 9.806], [5.073, 2.287, 11.788], [3.939, 5.173, 5.482], [8.042, 10.459, 7.973], [7.034, 8.044, 7.85], [0.086, 0.824, 7.909], [4.993, 6.322, 7.552], [9.786, 8.22, 6.344], [7.77, 4.099, 6.966], [8.392, 8.886, 10.101], [9.235, 4.966, 9.185], [5.026, 0.19, 9.817], [6.305, 4.276, 6.308], [5.329, 0.082, 6.588], [9.96, 2.346, 10.749], [7.97, 1.132, 6.861], [10.423, 5.112, 8.093], [1.998, 7.947, 11.296], [8.111, 4.694, 12.841], [4.471, 6.929, 20.584], [5.959, 6.983, 24.19], [4.735, 8.625, 18.315], [2.307, 0.825, 19.579], [10.391, 1.975, 18.412], [7.376, 1.946, 19.512], [4.901, 9.406, 13.453], [8.722, 1.731, 22.428], [2.002, 8.728, 23.817], [4.588, -0.021, 22.718], [9.984, 9.359, 18.18], [9.836, 3.481, 22.717], [5.759, 7.13, 17.12], [6.0, 5.226, 22.234], [4.91, 3.717, 14.843], [4.835, 10.367, 20.593], [5.098, 1.337, 18.048], [8.401, 6.977, 24.243], [3.15, -0.021, 24.241], [3.473, 5.23, 22.429], [4.196, 7.241, 15.8], [0.709, 6.981, 24.189], [2.165, 3.712, 19.741], [5.959, 3.479, 24.192], [0.752, 8.727, 22.232], [3.15, 3.479, 24.245], [2.001, 5.229, 23.817], [8.401, -0.022, 24.241], [7.254, 8.728, 23.818], [6.875, 7.094, 18.976], [2.002, 1.727, 23.817], [2.237, 6.258, 18.696], [0.75, 5.23, 22.231], [7.483, 9.59, 19.51], [5.487, 1.659, 19.959], [1.333, 7.432, 16.357], [3.473, 1.73, 22.428], [8.724, 8.728, 22.428], [8.721, 5.23, 22.427], [8.723, 7.996, 19.119], [6.35, 8.907, 16.226], [8.13, 0.53, 16.94], [2.458, 4.136, 16.496], [8.4, 3.48, 24.244], [6.0, 1.721, 22.235], [3.589, 5.171, 19.738], [0.749, 1.72, 22.233], [2.82, 6.153, 16.706], [4.582, 5.561, 17.97], [7.252, 1.727, 23.819], [6.034, 0.322, 16.619], [3.019, 3.868, 14.628], [5.69, 8.589, 19.99], [8.899, 0.724, 18.929], [10.143, 8.408, 16.399], [4.587, 3.48, 22.721], [0.945, 2.06, 20.224], [3.15, 6.978, 24.242], [6.001, 8.727, 22.234], [9.879, 3.448, 20.636], [9.838, -0.02, 22.716], [7.253, 5.229, 23.819], [3.473, 8.729, 22.428], [0.71, 3.481, 24.187], [4.588, 6.981, 22.718], [5.96, -0.02, 24.19], [0.709, -0.021, 24.189], [9.156, 7.013, 17.418], [8.601, 0.477, 14.916], [6.798, 6.147, 15.651], [9.838, 6.98, 22.716], [9.396, 2.378, 14.607], [4.845, 3.529, 20.42], [2.36, 1.421, 17.147], [10.036, 8.543, 11.517], [2.547, 10.254, 13.878], [10.581, 4.824, 18.456], [6.812, 1.302, 14.991], [8.766, 8.948, 15.019], [6.429, 10.429, 10.587], [9.632, 6.951, 20.44], [4.34, 0.569, 15.486], [3.068, 7.66, 13.451], [1.947, 8.802, 19.883], [10.016, 0.28, 20.535], [1.572, 2.542, 14.178], [6.766, 7.978, 14.042], [7.448, 4.653, 20.148], [7.072, 3.901, 14.688]]}, "run_times": ["melt and quench of 2 cells with the learned potential PET-MAD, 64 runs (162 atoms): 2,928 to 5,736 s each on 4 vCPUs (AMD EPYC, Intel Xeon).", "r²SCAN relaxation, 128 runs (162 atoms): 255 to 2,929 s each on 16 vCPUs (AMD EPYC, Intel Xeon).", "HSE06 single point, 4 runs (162 atoms): 498 to 577 s each on 16 vCPUs (AMD EPYC)."]}